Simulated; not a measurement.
{"formula": "C16H16N2O4S", "space_group": "P2_1", "property": "refractive index and optical absorption", "method": {"name": "r²SCAN+rVV10 by independent particles, moved to HSE06's gap, without excitons, local fields, phonons or spin–orbit coupling", "program": "dft", "known_error": "In our tests on three crystals of molecules or rare-gas atoms the refractive index was 6 to 9% too high, partly because their relaxed cells are denser than the measured ones."}, "notes": ["Local fields, which are strong in a molecule or a molecular ion, would lower the index most along its bonds, and can halve the birefringence, though they hardly changed a carbonate's.", "The onsets rest on HSE06's gap, which is too narrow in such crystals, and leave out excitons, which lower a real edge and so take back much of that error, or reverse it. In our two tests, that gap lay 0.3 and 0.4 eV above the measured edge of absorption.", "Coordinates of k are in the reciprocal axes of the conventional cell.", "The remaining notes are on the crystal's structure and ground state.", "In a crystal of molecules, the gap in r²SCAN+rVV10 was typically 35 to 45% narrower than by G₀W₀ in our tests."], "structure": {"cell": {"a": 5.33, "b": 7.894, "c": 17.367, "beta": 95.68}, "sites": [["C", "2a", 0.0049, 0, 0.2418], ["C", "2a", 0.0432, 0.5021, 0.4654], ["C", "2a", 0.0443, 0.325, 0.7275], ["C", "2a", 0.0951, 0.0459, 0.8718], ["C", "2a", 0.0996, 0.7425, 0.8649], ["C", "2a", 0.1022, 0.2304, 0.0902], ["C", "2a", 0.101, 0.5043, 0.5453], ["C", "2a", 0.1131, 0.5325, 0.0865], ["C", "2a", 0.15, 0.5668, 0.3302], ["C", "2a", 0.2029, 0.5795, 0.4172], ["C", "2a", 0.2027, 0.898, 0.8474], ["C", "2a", 0.21, 0.3776, 0.0654], ["C", "2a", 0.3183, 0.5849, 0.5779], ["C", "2a", 0.3325, 0.4447, 0.2969], ["C", "2a", 0.4199, 0.661, 0.45], ["C", "2a", 0.4766, 0.664, 0.5297], ["H", "2a", 0.0256, 0.9415, 0.4186], ["H", "2a", -0.0069, 0.0942, 0.2877], ["H", "2a", 0.0433, 0.0227, 0.6837], ["H", "2a", 0.1266, 0.9385, 0.5592], ["H", "2a", 0.1694, 0.1686, 0.8584], ["H", "2a", 0.1866, 0.0126, 0.2183], ["H", "2a", 0.1775, 0.1082, 0.0757], ["H", "2a", 0.2871, 0.4297, 0.2347], ["H", "2a", 0.336, 0.7797, 0.2847], ["H", "2a", 0.3226, 0.3203, 0.3236], ["H", "2a", 0.3632, 0.9012, 0.8139], ["H", "2a", 0.3686, 0.373, 0.0312], ["H", "2a", 0.3657, 0.5852, 0.6402], ["H", "2a", 0.3531, 0.2275, 0.4463], ["H", "2a", 0.4528, 0.2214, 0.5867], ["H", "2a", 0.5256, 0.4911, 0.3082], ["O", "2a", 0.1756, 0.8214, 0.0929], ["O", "2a", 0.261, 0.2743, 0.7218], ["O", "2a", 0.4153, 0.6729, 0.0251], ["O", "2a", 0.4628, 0.6186, 0.7897], ["N", "2a", 0.1631, 0.7324, 0.2927], ["N", "2a", 0.2425, 0.6861, 0.0665], ["S", "2a", 0.2506, 0.5555, 0.8318]], "relaxed_in": "r²SCAN+rVV10", "starting_structure": "a measured one from the Crystallography Open Database"}, "values": {"refractive_index_at_long_wavelengths": 1.81, "electronic_permittivity": 3.29, "refractive_index_at_589_nm": 1.89, "refractive_index_at_589_nm_by_polarisation": {"at 39° from c": 1.73, "along b": 1.95, "at 33° from a": 1.98}, "birefringence_at_long_wavelengths": 0.204, "birefringence_at_589_nm": 0.251, "abbe_number": 9.9, "onset_of_direct_absorption_at_1_per_μm_eV": 2.89, "onset_above_band_gap_eV": 0.16, "onset_of_direct_absorption_at_10_per_μm_eV": 2.94, "direct_absorption_at_589_nm_per_μm": 0, "efficiency_of_an_ideal_solar_cell_0.5_μm_thick_by_direct_absorption_percent": 5.5}, "ground_state": {"method": "r²SCAN+rVV10", "program": "dft", "energy_above_hull_meV_per_atom": 293, "magnetic_order": "none"}, "notes_on_the_results": {"notes": ["Every transition is moved up by 0.70 eV, which makes the least direct gap 2.76 eV, as in HSE06. The band gap in HSE06 is 2.72 eV, and without phonons nothing is absorbed between the two.", "The transition across r²SCAN+rVV10's least direct gap, at the zone-boundary point k = (0.5, 0, 0), is forbidden or nearly so: its Kane energy 2|p|²/m is under 0.01 eV. The first transition at that point whose mean Kane energy is 1 eV or more lies 2.44 eV higher.", "Some polarisation reaches 1 per μm at 2.88 eV, and at 3.05 eV all of them do, a spread of 0.17 eV. The first polarisation lies along b and the last at 44° from c, 90° apart.", "Up to 10 eV, the mean ε₂, smoothed by 0.1 eV, has peaks of 1.5 at 3.0 eV, 1.3 at 4.4 eV, 5.2 at 6.1 eV and 1.1 at 8.2 eV.", "Sunlight (AM1.5G) offers 3.8 mA/cm² above the band gap of 2.72 eV, of which a film 500 nm thick on a mirror, with no reflection at its front, absorbs 2.5. With only the radiative loss of a perfect absorber with that gap, a film's efficiency would be 5.5%."]}, "run_times": {"this_property": ["HSE06 single point with band energies (78 atoms, 18 k-points, bands at 8 k-points): 87 s on 32 vCPUs (Intel Xeon).", "r²SCAN+rVV10 single point with independent-particle optics (78 atoms, 24 k-points, 301 bands, k·p interpolation between the k-points): 42 s on 16 vCPUs (AMD EPYC).", "r²SCAN+rVV10 single point with independent-particle optics (78 atoms, 24 k-points, 1 k-point for the optics, 100 empty bands): 30 s on 16 vCPUs (AMD EPYC).", "Together these used 66 vCPU-minutes."]}}